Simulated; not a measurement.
{"formula": "CuGaS2", "space_group": "I-42d", "property": "spin–orbit splittings at the band edges", "method": {"name": "r²SCAN with spin–orbit coupling", "program": "dft", "known_error": "In our tests on 11 semiconductors with no atom heavier than tellurium, r²SCAN's split-off energies were typically 5% under the measured ones (in Carrier and Wei, arXiv:cond-mat/0403409), while its gaps are usually too narrow, and its spin splittings have had only one test against measurement (Sakano et al., arXiv:1205.3005)."}, "notes": ["The bands, and so the gap, were made self-consistent with spin–orbit coupling, with no atom moved.", "The remaining notes are on the crystal's structure and ground state.", "r²SCAN puts Cu's and Ag's filled d levels too high, so such a compound's gap is typically 0.6 to 1.1 eV too narrow, and can close."], "structure": {"cell": {"a": 5.319, "c": 10.513}, "sites": [["Cu", "4a", 0, 0, 0], ["Ga", "4b", 0, 0, 0.5], ["S", "8d", 0.2501, 0.25, 0.125]], "relaxed_in": "r²SCAN", "starting_structure": "a measured one from the Crystallography Open Database"}, "values": {"r²SCAN_gap_without_the_coupling_eV": 1.25, "r²SCAN_gap_with_the_coupling_eV": 1.24, "valence_top_at": "Γ", "conduction_bottom_at": "Γ", "valence_spin_splitting_meV": 0, "valence_spin_splitting_coefficient_α_eV_Å": "under 0.05", "conduction_spin_splitting_meV": 0, "conduction_spin_splitting_coefficient_α_eV_Å": "under 0.05"}, "measured": ["The measured band gap is 2.53 eV, with an exciton binding energy of 29 meV added, extrapolated to 0 K, by photoluminescence, on a single crystal, taken here to be of the form with space group I-42d (Levcenco et al., Physica B Condensed Matter, 2010).", "A measured gap includes the effects of vibrations and of spin–orbit coupling, which usually narrow it, and an optical one is lower again by the exciton's binding. Where the gap is indirect, a value that isn't said to be direct or indirect may be the lowest direct gap.", "Measured: band gap 2.4 eV (chalcopyrite).", "Measured: band gap 2.4 eV.", "Measured: band gap 2.38 eV (chalcopyrite, 298 K)."], "ground_state": {"method": "r²SCAN", "program": "dft", "energy_above_hull_meV_per_atom": 0, "magnetic_order": "none"}, "notes_on_the_results": {"notes": ["Without the coupling, the valence edge at Γ has three levels within 129 meV. With it, the second pair of levels there lies 123 meV lower than the first, and the third 150 meV lower. The closest fit to one threefold level has a split-off energy of 49 meV. That doesn't count as a value, since unrelated levels can fit so small an energy by chance.", "Without the coupling, the conduction edge isn't a threefold level that lies clear of the other bands, so it gets no split-off energy.", "Spins at the valence edge: the band's two branches lie within 1 meV of each other. Near Γ they have no splitting that is linear in k, or one with a coefficient under 0.05 eV Å.", "Spins at the conduction edge: the band's two branches lie within 1 meV of each other. Near Γ they have no splitting that is linear in k, or one with a coefficient under 0.05 eV Å."]}, "run_times": {"this_property": ["r²SCAN+SOC single point with band energies (8 atoms, 75 k-points, with a search for the band edges): 58 s on 16 vCPUs (Intel Xeon)."]}}